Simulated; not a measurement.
{"formula": "MgHg2CdSe4", "space_group": "I-42m", "property": "Seebeck coefficient against doping and temperature", "of": {"carriers": "holes"}, "method": {"name": "Boltzmann equation at a constant relaxation time, on r²SCAN's bands with spin–orbit coupling and without rVV10", "program": "The DFT code and BoltzTraP2 26.3.1", "known_error": "In our tests on 18 doped crystals with gaps under 1 eV in r²SCAN, it missed 76 measured coefficients by 24 μV/K in the median, and nine in ten by under 100."}, "notes": ["BoltzTraP2 interpolated the bands from 110 k-points that symmetry leaves distinct, and misses further points near the edges by about 1 meV.", "Each mass is that of one parabolic band with as many holes and the same conductivity or Seebeck coefficient. Those are of the holes alone, and count the undoped crystal's own among them.", "The values without an axis are for grains of all orientations side by side.", "While one sign of carrier conducts, the coefficient depends on how the relaxation time changes with energy, and not on its length. The second set of values has scattering in proportion to the density of states, which in doped crystals missed measurements by more, nearly always falling short, and sometimes had the wrong sign.", "Doping only moves the Fermi level in the static crystal's bands, which is crude at 10²¹ per cm³. Phonon drag and polarons are left out, and whether the crystal can be so doped or so heated isn't calculated.", "The remaining notes are on the crystal's structure and ground state.", "Without spin–orbit coupling, a narrow gap in r²SCAN+rVV10 of a compound of Sb, Te, Hg or Tl can be too wide as well as too narrow."], "caution": "Some of these results are doubtful; see the notes after them.", "values": {"net_doping_per_cm3": [1e+18, 1e+19, 1e+20, 1e+21], "seebeck_coefficient_microvolt_per_K": {"300 K": [514, 320, 149, 54], "600 K": [604, 430, 242, 104], "900 K": [-49, 465, 305, 142]}, "seebeck_coefficient_with_scattering_by_density_of_states_microvolt_per_K": {"300 K": [413, 229, 94, 20], "600 K": [-59, 333, 165, 46], "900 K": [-357, -206, 202, 72]}, "seebeck_coefficient_by_axis_microvolt_per_K": {"a": {"300 K": [512, 319, 149, 54], "600 K": [604, 429, 242, 105], "900 K": [-47, 465, 306, 144]}, "c": {"300 K": [518, 324, 150, 55], "600 K": [606, 431, 243, 104], "900 K": [-54, 464, 305, 140]}}, "conductivity_over_relaxation_time_1e18_per_ohm_m_s": {"300 K": [0.033, 0.32, 3.1, 27], "600 K": [0.031, 0.3, 3.0, 27], "900 K": [0.1, 0.29, 2.8, 26]}, "conductivity_over_relaxation_time_by_axis_1e18_per_ohm_m_s": {"a": {"300 K": [0.035, 0.34, 3.3, 28], "600 K": [0.032, 0.32, 3.1, 28], "900 K": [0.11, 0.31, 2.9, 27]}, "c": {"300 K": [0.029, 0.29, 2.9, 25], "600 K": [0.028, 0.28, 2.7, 25], "900 K": [0.096, 0.27, 2.6, 23]}}, "undoped_seebeck_coefficient_microvolt_per_K": {"600 K": -396, "900 K": -257}, "undoped_seebeck_coefficient_with_scattering_by_density_of_states_microvolt_per_K": {"600 K": -469, "900 K": -300}, "undoped_seebeck_coefficient_by_axis_microvolt_per_K": {"a": {"600 K": -395, "900 K": -256}, "c": {"600 K": -398, "900 K": -260}}, "undoped_conductivity_over_relaxation_time_1e18_per_ohm_m_s": {"600 K": 0.013, "900 K": 0.16}, "undoped_conductivity_over_relaxation_time_by_axis_1e18_per_ohm_m_s": {"a": {"600 K": 0.013, "900 K": 0.16}, "c": {"600 K": 0.012, "900 K": 0.15}}, "undoped_carriers_of_each_sign_per_cm3": {"600 K": 4.2e+16, "900 K": 5.9e+17}, "fermi_level_below_the_valence_band_top_eV": {"300 K": [-0.08, -0.02, 0.06, 0.25], "600 K": [-0.23, -0.11, 0.02, 0.23], "900 K": [-0.39, -0.23, -0.04, 0.21]}, "conductivity_mass_in_electron_masses": {"300 K": [0.86, 0.87, 0.9, 1.0], "600 K": [0.93, 0.93, 0.95, 1.1], "900 K": [1.0, 1.0, 1.0, 1.1]}, "seebeck_mass_in_electron_masses": {"300 K": [1.2, 1.2, 1.3, 1.8], "600 K": [1.4, 1.4, 1.5, 1.9], "900 K": [1.6, 1.6, 1.6, 1.9]}, "highest_power_factor_over_relaxation_time_1e10_W_per_m_K2_s": {"300 K": 8.0, "600 K": 29, "900 K": 52}, "doping_at_that_power_factor_per_cm3": {"300 K": 1e+21, "600 K": 1e+21, "900 K": 1e+21}, "seebeck_coefficient_at_that_power_factor_microvolt_per_K": {"300 K": 54, "600 K": 104, "900 K": 142}, "with_a_coefficient_of_at_least_100_microvolt_per_K": {"highest_power_factor_over_relaxation_time_1e10_W_per_m_K2_s": {"300 K": 7.3}, "doping_at_that_power_factor_per_cm3": {"300 K": 2e+20}, "seebeck_coefficient_at_that_power_factor_microvolt_per_K": {"300 K": 107}}, "gap_of_these_bands_eV": 0.59}, "structure": {"cell": {"a": 6.097, "c": 12.075}, "sites": [["Mg", "2a", 0, 0, 0], ["Hg", "4d", 0, 0.5, 0.25], ["Cd", "2b", 0, 0, 0.5], ["Se", "8i", 0.2445, 0.2445, 0.1208]], "relaxed_in": "r²SCAN+rVV10", "starting_structure": "a calculated one from the Alexandria database"}, "ground_state": {"method": "r²SCAN+rVV10", "program": "dft", "energy_above_hull_meV_per_atom": 28, "magnetic_order": "none"}, "notes_on_the_results": {"notes": ["The undoped crystal's own electrons and holes change the coefficient by 10 μV/K or more up to 10¹⁸ per cm³ at 600 K and up to 10¹⁹ at 900 K, and the second set's often at heavier doping and lower temperature too. Those values, of which some even have their sign reversed, hang on the gap, and on giving electrons and holes the same relaxation time. r²SCAN usually makes a gap too narrow. HSE06 gives these bands a gap of 1.03 eV.", "The bands have a gap of 0.59 eV, against a gap of 0.68 eV without spin–orbit coupling.", "Within 0.3 eV of their top, the valence bands have maxima at Γ (one valley) and at Γ (one valley, 0.04 eV lower).", "The undoped values hang on the gap, and the coefficient above all on the assumption that electrons and holes have the same relaxation time. At 600 K they hold only for a perfect crystal, since a real one's defects can outnumber so few carriers. At 300 K the gap is too wide for the sums to give them.", "The highest power factor is sought among the dopings of 10¹⁷ to 10²¹ per cm³ that give the coefficient the carriers' own sign, and leave the Fermi level within 0.5 eV of the gap. At 300, 600 and 900 K it is still rising at one of those limits. At 300 K its coefficient is under 100 μV/K in size, so the carriers' own conduction of heat would leave a poor thermoelectric."]}, "run_times": {"this_property": ["r²SCAN single point, 2 runs (8 atoms): 12 s (75 k-points) and 21 s (200 k-points) on 4 vCPUs (Intel Xeon).", "r²SCAN single point with band energies, 2 runs (8 atoms, 5×5×5 k-mesh): 14 s (bands at 70 k-points) and 19 s (bands at 3 k-points) on 4 vCPUs.", "r²SCAN+SOC single point with band energies, 4 runs (8 atoms, 75 k-points): from 17 s (bands at 25 k-points) to 31 s (bands at 70 k-points) on 16 vCPUs (AMD EPYC), summing to 90 s.", "BoltzTraP2, band interpolation and Boltzmann transport (8 atoms, 12 bands, 110 irreducible k-points): 7 s on 4 vCPUs (Intel Xeon).", "BoltzTraP2, band interpolation and search for valleys (8 atoms, 12 bands, 110 irreducible k-points): 8 s on 4 vCPUs (Intel Xeon).", "Together these used 29 vCPU-minutes."]}}